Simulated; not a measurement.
{"formula": "Ba4SrF10", "space_group": "I4/m", "property": "surface energy and band edges", "of": {"face": "(1 2 0)", "termination": "Ba4SrF10, with Ba4SrF10 at 2.16 Å beneath it as cut"}, "method": {"name": "r²SCAN on a slab, with HSE06 for the band edges that are marked so", "program": "dft", "known_error": "In our tests on ten faces, ionisation energies were on average 0.4 eV off in HSE06 and 0.8 in r²SCAN, and up to 1.1 and 1.7 too low (MgO), and seven faces' affinities 0.3 and 0.4 eV off on average, and up to 0.9 and 1.2; the surface energy is untested."}, "notes": ["The band edges are the crystal's own, and leave out the face's states in the gap.", "The cut breaks 12.1 Ba–F (2.66 to 2.68 Å) and 3.0 Sr–F (2.55 Å) bonds per nm², for the two new faces together.", "The slab is bare and stoichiometric. A learned potential (PET-OMat) chose its cut and starting positions, from which r²SCAN relaxed it, with its middle held. A reconstruction may have been missed.", "The remaining notes are on the crystal's structure and ground state.", "The gap of a halide in r²SCAN is typically 25 to 35% too narrow, by our tests."], "caution": "Some of these results are doubtful; see the notes after them.", "values": {"surface_energy_J_per_m2": 0.52, "ionisation_energy_eV": 7.18, "electron_affinity_eV": -0.21, "ionisation_energy_hse06_eV": 8.2, "electron_affinity_hse06_eV": -0.55, "filled_surface_states_above_valence_top_eV": 0.5, "tensile_surface_stress_averaged_over_directions_N_per_m": 0.3, "outer_atoms_move_out_from_slab_middle_A": {"F": -0.06, "Ba": -0.11, "Sr": -0.27}}, "structure": {"cell": {"a": 9.664, "c": 6.119}, "sites": [["Ba", "8h", 0.2024, 0.3991, 0], ["Sr", "2a", 0, 0, 0], ["F", "4d", 0, 0.5, 0.25], ["F", "16i", 0.0967, 0.1931, 0.2406]], "relaxed_in": "r²SCAN", "starting_structure": "a calculated one from the Alexandria database", "slab": {"atoms": 120, "thickness_A": 17.3, "surface_cell": {"a": 6.12, "b": 21.61, "gamma": 90.0}}}, "ground_state": {"method": "r²SCAN", "program": "dft", "energy_above_hull_meV_per_atom": 8, "magnetic_order": "none"}, "notes_on_the_results": {"notes": ["The slab's lowest empty level lies 0.6 eV below the crystal's conduction band. It isn't counted as a state of the face, since it is bound by under 0.7 eV, if at all, and so probably spreads into the vacuum.", "The gap is wider than any in our tests, so the band edges may be off by more than in those."]}, "run_times": {"this_property": ["The learned potential PET-OMat, first guess at the structure, which DFT may not use (15 atoms): 8 s on 4 vCPUs (AMD EPYC).", "The learned potential PET-OMat, screening and relaxations of candidate slabs, 4 runs: from 67 s (at most 128 atoms, 1 face) to 5.7 min (at most 128 atoms, 14 faces) on 16 vCPUs, summing to 12 min.", "r²SCAN relaxation in a fixed cell, 6 runs (cell with vacuum): from 29 s (45 atoms, 6 k-points, 6 steps) to 74 s (120 atoms, 3 k-points, 5 steps) on 16 vCPUs (AMD EPYC), summing to 4.5 min.", "r²SCAN single point, 9 runs (cell with vacuum): from 14 s (45 atoms, 4 k-points) to 57 s (120 atoms, 4 k-points) on 16 vCPUs (AMD EPYC), summing to 4.6 min.", "r²SCAN single point, 3 runs (15 atoms): from 14 s (48 k-points) to 24 s (72 k-points) on 4 vCPUs (AMD EPYC), summing to 54 s.", "r²SCAN single point with band energies, 3 runs (cell with vacuum): from 86 s (75 atoms, 6 k-points, bands at 17 k-points) to 3.4 min (120 atoms, 6 k-points, bands at 17 k-points) on 16 vCPUs (AMD EPYC), summing to 6.9 min.", "r²SCAN single point with band energies, 2 runs (15 atoms, bands at 1 k-point): 8 s (3×3×3 k-mesh) and 9 s (45 k-points) on 4 vCPUs (AMD EPYC).", "HSE06 single point with band energies (15 atoms, 3×3×3 k-mesh, bands at 4 k-points): 15 s on 16 vCPUs (AMD EPYC).", "HSE06 single point, 3 runs (cell with vacuum): from 73 s (45 atoms, 4 k-points) to 87 s (75 atoms, 2 k-points) on 16 vCPUs (AMD EPYC), summing to 4.0 min.", "Together these used 8.6 vCPU-hours.", "These runs were for 3 cuts of its faces together."]}}